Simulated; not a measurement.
{"formula": "Ag5PtCl12", "space_group": "P-1", "property": "relaxed structure and formation energy", "method": {"name": "r²SCAN+rVV10", "program": "dft"}, "notes": ["The values with spin–orbit coupling rest on a further run, with no atom moved and the spins started along c. All the others leave it out.", "The hull is built from a list of measured and predicted phases of these elements, in the same method. Most of those were relaxed by a learned potential and then loosely by DFT, which in a few left the potential's cell as it was.", "In our tests the cohesive energies of 22 transition metals missed by 0.4 eV per atom on average, and a compound carries its elements' errors in proportion.", "A label such as Ag1 counts that element's sites, in the structure's order.", "The formation energy is relative to fcc Ag, fcc Pt and Cl₂ molecules.", "Without a U, the gap in r²SCAN+rVV10 of a compound with moments on an open d shell can be several times too narrow.", "r²SCAN+rVV10 can choose the wrong magnetic order, or give one to a crystal that really has none."], "caution": "Some of these results are doubtful; see the notes after them.", "structure": {"cell": {"a": 6.425, "b": 6.432, "c": 11.435, "alpha": 76.82, "beta": 86.9, "gamma": 63.15}, "sites": [["Ag", "1a", 0, 0, 0], ["Ag", "2i", 0.3371, 0.3291, 0.0045], ["Ag", "2i", 0.3165, 0.89, 0.4107], ["Pt", "1g", 0, 0.5, 0.5], ["Cl", "2i", 0.0726, 0.7153, 0.617], ["Cl", "2i", 0.0399, 0.3401, 0.8741], ["Cl", "2i", 0.301, 0.5085, 0.3791], ["Cl", "2i", 0.2726, 0.1354, 0.6165], ["Cl", "2i", 0.2977, -0.0127, 0.1423], ["Cl", "2i", 0.3641, 0.6776, 0.8676]], "relaxed_in": "r²SCAN+rVV10", "before_relaxation": {"source": "a calculated one from the Alexandria database", "space_group": "P-1", "cell": {"a": 6.617, "b": 6.617, "c": 12.544, "alpha": 79.19, "beta": 88.92, "gamma": 65.86}, "sites": [["Ag", "1a", 0, 0, 0], ["Ag", "2i", 0.3336, 0.3329, 0.001], ["Ag", "2i", 0.3435, 0.845, 0.4994], ["Pt", "1g", 0, 0.5, 0.5], ["Cl", "2i", 0.0289, 0.7378, 0.6106], ["Cl", "2i", 0.0399, 0.3268, 0.8824], ["Cl", "2i", 0.269, 0.5591, 0.3896], ["Cl", "2i", 0.2857, 0.1845, 0.6071], ["Cl", "2i", 0.2949, 0.0048, 0.1202], ["Cl", "2i", 0.3724, 0.66, 0.8804]]}}, "values": {"formation_energy_eV_per_atom": -0.636, "energy_above_hull_meV_per_atom": 12, "cohesive_energy_eV_per_atom": 2.73, "band_gap_eV": 0.33, "gap_is_direct": false, "least_direct_gap_eV": 0.49, "density_g_per_cm3": 4.7, "volume_Å3_per_atom": 22.77, "magnetic_order": "ferromagnetic", "kind_of_order_is_decided_in_this_method": false, "net_moment_μB_per_formula_unit": 3.0, "formation_energy_with_spin_orbit_eV_per_atom": -0.638, "band_gap_with_spin_orbit_eV": 0.33, "dimensions_of_bonding": 3, "is_polar": false, "nearest_neighbours_Å": {"Pt–Cl": 2.33, "Ag–Cl": 2.44}, "neighbours": {"Ag1 and Ag2": "6 Cl (4 at 2.44 to 2.54 and 2 at 2.94 to 3.05 Å) [AgCl₆ octahedron, uneven bonds, angles 85 to 96°]", "Ag3": "7 Cl (3 at 2.58 to 2.61 and 4 at 2.99 to 3.24 Å) [2 more Cl at 3.87 to 3.89 Å]", "Pt": "6 Cl (4 at 2.33 and 2 at 2.34 Å) [PtCl₆ octahedron]", "Cl1, Cl3 and Cl4": "1 Pt at 2.33 to 2.34 Å and 2 Ag (1 at 2.58 to 2.61 and 1 at 3.04 to 3.24 Å)", "Cl2 and Cl6": "3 Ag (2 at 2.44 to 2.50 and 1 at 2.94 to 2.96 Å, the nearest two 95 to 97° apart)", "Cl5": "4 Ag (2 at 2.50 to 2.54 and 2 at 2.99 to 3.05 Å, the nearest two 93° apart)"}, "shortest_distances_of_other_pairs_Å": {"Ag–Ag": 3.64, "Ag–Pt": 3.83}, "lowest_mixture_of_other_formulas": [{"formula": "Ag2PtCl6", "space_group": "R-3", "share_of_atoms": 0.5, "formation_energy_eV_per_atom": -0.721, "structure_is_by_analogy": true}, {"formula": "Ag3Cl5", "space_group": "C2/m", "share_of_atoms": 0.444, "formation_energy_eV_per_atom": -0.621, "structure_is_by_analogy": true}, {"formula": "Cl2", "space_group": "Cmce", "share_of_atoms": 0.056, "formation_energy_eV_per_atom": -0.207, "structure_is_from": "the Materials Project"}], "energy_above_that_mixture_meV_per_atom": 12}, "notes_on_the_results": {"notes": ["DFT reaches this structure both by itself and after a learned potential has taken the relaxation's first steps. No distortion of lower symmetry was looked for, except any that an order of spins or orbitals brings, so the crystal may be unstable against one.", "Another state ties with parallel spins, which are shown by convention.", "The crystal's relaxation moved far from the starting structure.", "Through their 6 Cl, Ag1 and Ag2 each share edges with 6 Ag, and corners with 2 Ag (Ag–Cl–Ag 125 to 129°). Through its 7 Cl, Ag3 shares edges with 3 Ag and 3 Pt, and corners with 3 Ag. Through its 6 Cl, Pt shares edges with 6 Ag.", "The crystal's strongest bonds, judged by their lengths, formed layers before its relaxation, and now form a three-dimensional network. A bond that joins them, Ag–Cl, has shortened from 4.66 to 2.99 Å.", "Another structure of this formula, one from Alexandria in space group P-1 too, lies 1 meV per atom above the crystal, which counts as a tie, and has nearly the same volume.", "The magnetic order is undecided, since the lowest states are too close to rank with confidence.", "The band gap runs from the top of the valence bands at the zone-boundary point k = (0, 0, 0.5) in the majority spin to the bottom of the conduction bands at a point near k = (0.19, 0.07, 0.47) in the other. At their nearest, the two edges' k-points lie 0.19 Å⁻¹ apart. The least direct gap within one spin lies at a point near k = (0.09, 0.07, 0.52). Here k is in the reciprocal axes of the conventional cell.", "Spin–orbit coupling changes the gap by at most a third, and on average narrows the direct gaps by under a third of the least one, so the bands are taken not to be inverted by it."], "on_the_method": {"known_error": "On compounds with a large volume per atom in our tests, it missed measured formation enthalpies by 0.06 eV per atom and volumes by 1.7% on average. Its competing phases and elements may have used any of our builds. Put on one zero, their energies agreed within 0.13 meV per atom in nine of ten, but about one magnetic run in fifty ended in another state."}}, "run_times": {"relaxation_and_ground_state": ["The learned potential PET-MAD, first guess at the structure, which DFT may not use (18 atoms): 13 s on 4 vCPUs (AMD EPYC).", "r²SCAN+rVV10 single point, 36 runs: from 11 s (18 atoms, 60 k-points, light settings) to 1.7 min (72 atoms, 20 k-points, spin-polarised, light settings) on 16 vCPUs, summing to 21 min.", "r²SCAN+rVV10 relaxation, 11 runs (spin-polarised): from 13 s (18 atoms, 60 k-points, 2 steps) to 2.6 min (36 atoms, 30 k-points, 7 steps) on 16 vCPUs, summing to 13 min.", "r²SCAN+rVV10 single point with band energies, 4 runs (18 atoms, spin-polarised): from 18 s (32 k-points, bands at 19 k-points) to 77 s (120 k-points, bands at 193 k-points) on 16 vCPUs (Intel Xeon), summing to 3.2 min.", "r²SCAN+rVV10+SOC single point with band energies, 2 runs (18 atoms, 32 k-points): 48 s (with a search for the band edges over many further k-points) and 55 s (bands at 19 k-points) on 16 vCPUs (Intel Xeon).", "Together these used 10 vCPU-hours."]}}